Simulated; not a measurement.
{"formula": "Ca3(BO3)2", "space_group": "R-3c", "property": "point defect", "of": {"defect": "Si on B's site"}, "method": {"name": "r²SCAN supercell at one k-point, searched from several starting structures in PBEsol, corrected for its size, and set against HSE06's band edges", "program": "VASP 6.6.1, with our DFT code for the band edges and the permittivity, and pydefect 0.10.1 for the correction"}, "notes": ["Charges from +1 to −1 were calculated, in a supercell of 88 atoms whose images lie 10.7 Å apart. There, at one mean-value k-point, away from Γ, VASP relaxed eight defect structures with PBEsol, and then, with r²SCAN, the best at each charge that the defect held. A relaxation stops, often at its first step in the second functional, once it is predicted to gain under 4 meV more in the first or 8 meV in the second, and that gain is counted. One that runs out of steps may have up to 50 meV left. The size correction (after Kumagai and Oba) uses a static permittivity of 9.1 to 12.4 by axis.", "The remaining notes are on the crystal's structure and ground state.", "The gap in r²SCAN is typically 20 to 30% too narrow, by our tests."], "caution": "Some of these results are doubtful; see the notes after them.", "structure": {"cell": {"a": 8.624, "c": 11.773}, "sites": [["Ca", "18e", 0.3586, 0, 0.25], ["B", "12c", 0, 0, 0.1174], ["O", "36f", 0.0129, 0.1663, 0.385]], "relaxed_in": "r²SCAN", "starting_structure": "a measured one from the Crystallography Open Database"}, "values": {"host_band_gap_eV": 6.75, "stable_charges": [1, 0, -1], "transition_levels": [{"charges": "+1/0", "above_valence_band_eV": 3.43, "below_conduction_band_eV": 3.32}, {"charges": "0/-1", "above_valence_band_eV": 3.75, "below_conduction_band_eV": 3.0}], "formation_energy_with_fermi_level_at_valence_band_top_eV": {"+1": -1.24, "0": 2.19, "-1": 5.95}, "formation_energy_with_fermi_level_in_mid_gap_eV": 2.13, "growth_for_these_energies": {"favours_the_defect": "most", "chemical_potentials_from_elements_at_0_K_eV": {"Si": -0.44, "B": -0.17}, "in_equilibrium_with": ["solid CaB₆ from the Materials Project", "solid Ca₂SiO₄ from the Materials Project", "solid Ca₈Si₅O₁₈ from the Materials Project"]}, "unpaired_electrons": {"+1": 0, "0": 1, "-1": 0}, "capture_of_a_carrier": {"charge_before": 0, "captures": "hole", "zero_phonon_line_eV": 3.43, "relaxation_energy_eV": 1.67, "mean_phonon_energy_meV": 70, "huang_rhys_factor": 24.1, "classical_barrier_to_nonradiative_capture_eV": 0.46, "emission_peak_if_radiative_eV": 1.76, "emission_width_at_300_K_eV": 0.86}}, "ground_state": {"method": "r²SCAN", "program": "our DFT code", "energy_above_hull_meV_per_atom": 0, "magnetic_order": "none"}, "notes_on_the_results": {"notes": ["Aligned by the mean electrostatic potential, HSE06's valence-band top lies 0.81 eV below r²SCAN's, and its conduction-band bottom 0.28 eV above r²SCAN's, whose gap is 5.66 eV with the supercell's settings. Unless it is said below, a deep level stays put while those edges move, so its depth changes by that edge's shift.", "At a charge of +1, it has 3 O at 1.56 Å, where B had 3 O at 1.38 Å. At a charge of 0, with one unpaired electron and 34% of the atoms' spin on one Si, it has 3 O at 1.62 Å, where B had 3 O at 1.38 Å, and lies 0.5 Å off the site. At a charge of −1, it has 3 O at 1.66 Å, where B had 3 O at 1.38 Å, and lies 0.6 Å off the site.", "At a charge of 0 the defect can capture a hole from the valence-band top, which frees 3.43 eV. The atoms then move, by 3.3 amu^½ Å in mass-weighted distance, and give 1.67 eV to phonons, so the emission peaks at 1.76 eV. Of that relaxation, 0.40 eV is the correction for the cell's size, mostly for the ions' polarisation beyond it. The motion and its forces are only those within the cell. By the forces that set off that motion, the phonons' mean energy is 70 meV, and so the Huang–Rhys factor is 24. That makes the band 0.80 eV wide at half its height in the cold, and 0.86 eV at 300 K. The two states' parabolas cross 0.46 eV up, which is the classical barrier to capture without light. Any error in HSE06's gap passes into these energies. Stiff modes rule the phonons' mean energy, so the Huang–Rhys factor is a lower bound. The hole is taken from its band's edge, though by this method it first traps itself in this crystal, by 0.70 eV, which would lower the zero-phonon line by as much. In our tests in GaN, this method's emission peaks were 0.15 to 0.9 eV too low.", "O₂ is taken as no richer than at 1000 K and 1 bar, and all else is at 0 K. With the Fermi level less than 1.24 eV above the valence-band top, or less than 0.81 eV below the conduction-band bottom, its energy is below zero, so it would form until it had pushed the Fermi level back. The supercell's shape and volume were held, and the strain around this Si reaches its images, so the formation energies may be too high or too low.", "Only the nearest neighbours are listed, so longer bonds may be left out. HSE06 often makes so wide a gap too narrow, by a few tenths of an eV or, in the widest, by over 2 eV, so levels may lie further from one edge or both than is given, and one just inside the true gap may be missed. The edges' error also passes into the formation energies of charged states, and of those with a shallow or localised carrier.", "The remaining notes are on the crystal's structure and ground state.", "Learned potentials relaxed some other structures of this formula and put them higher, and DFT didn't calculate them, so one may still be lower."], "on_the_method": {"known_error": "Twenty donors' levels were 0.15 eV from measured ones on average, but the seven deeper than 0.1 eV were 0.4 off and the worst 1.4; formation energies were 0.5 eV off for Schottky and Frenkel pairs, nearly all in halides, and a like calculation of neutral oxygen vacancies was 0.8 eV off."}}, "run_times": {"this_property": ["Our DFT code, r²SCAN single point (22 atoms, 50 k-points): 4 s on 4 vCPUs (AMD EPYC 9R45).", "Our DFT code, HSE06 single point with band energies (22 atoms, 3×3×3 k-mesh, bands at 1 k-point): 49 s on 16 vCPUs (AMD EPYC).", "Our DFT code, r²SCAN single point with band energies (22 atoms, 108 k-points, bands at 4 k-points): 10 s on 4 vCPUs (AMD EPYC).", "Our DFT code, r²SCAN DFPT Γ-point phonons, permittivity and Born charges with their ground state (22 atoms, 50 k-points, further k-points of its own for the field's response): 35 s on 16 vCPUs (AMD EPYC).", "pydefect, finite-size charge corrections, 9 runs: 2 to 3 s each on 4 vCPUs, summing to 22 s.", "Its runs, timed or not, include those on the perfect crystal, and any on an element, but not those behind its hull of competing phases."]}}